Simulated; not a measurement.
{"material": "amorphous Bi₅₃Hf₂₄Pb₁₄Ti₉ oxide", "family": "optical oxide films and glasses", "design": {"base": "Bi", "second": "Pb", "second_percent": 14, "third": "Hf", "third_percent": 24, "fourth": "Ti", "fourth_percent": 9}, "nominal_atomic_percent": {"Bi": 20.42, "Hf": 9.25, "O": 61.46, "Pb": 5.39, "Ti": 3.47}, "method": "One cell of this glass, which learned potentials quenched from the melt and DFT then relaxed. One cell's values scatter about the glass's. Springs kept the hot anions from pairing. So fast a quench leaves more disorder than a real glass has, and the composition may really crystallise or unmix. VASP then calculated the cells in r²SCAN+rVV10 at one k-point, without spin. A cell counts as relaxed if no force is over 0.15 eV/Å. A learned potential proposes how the ions follow a strain or a field, and directions in which it slides are pinned. That can leave one cell's modulus a fifth too high. The moduli are Voigt's averages, an upper bound. Neighbours are counted within 1.32 times the cation's usual distance to its three nearest anions, and their means are over the cations. The mean bond length averages each kind of bond's median. The formation energy is from the elements' crystals and molecules, whose runs had their own cutoff and k-meshes, with no correction. The electrons' responses are plain r²SCAN's. The spectrum is of independent electrons on a finer mesh, with the empty bands raised by HSE06's shift. Tauc's line is fitted where α is 30,000 to 200,000 per cm, and no gap is given where it ends well below the cells' lowest transitions. The index is at 633 nm, from ε∞ in a finite field, with that spectrum's dispersion.", "check_against_measurements": {"summary": "Against measurements on dense films and bulk glasses of oxides and oxynitrides, this method's mean error, and its root-mean-square error in a change, were: density 1% low and 5% (45 cases); Young's modulus 18% low and 21% (29 cases); index 1% high and 3% (34 cases); dielectric constant κ 3% low and 37% (76 cases); Tauc gap 13% low and 23% (31 cases, and 1 with no value). Over amorphous materials of all sorts, they were 1% high and 2% for 50 bond lengths, and 1% high and 13% for 53 coordination numbers. No formation energy or thermal conductivity was compared.", "properties": {"density": {"bar": "met", "least_change_taken_as_resolved": "12%"}, "Young's modulus": {"bar": "missed, with an error in a change of 21% (23% among films), against a bar of 11% and 64% for predicting no change", "least_change_taken_as_resolved": "26%"}, "refractive index": {"bar": "missed, with an error in a change of 4.1% among films, against a bar of 3.5% and 19% for predicting no change", "least_change_taken_as_resolved": "7%"}, "dielectric constant κ": {"bar": "missed, with an error in a change of 37% (45% among films), against a bar of 15% and 90% for predicting no change", "least_change_taken_as_resolved": "57%"}, "Tauc gap": {"bar": "missed, with an error in a change of 23%, against a bar of 9% and 39% for predicting no change", "least_change_taken_as_resolved": "26%"}, "mean bond length": {"bar": "missed, with an error in a change of 2.7% among films, against a bar of 2% and 22% for predicting no change", "least_change_taken_as_resolved": "4%"}, "mean coordination number": {"bar": "missed, with an error in a change of 13% (15% among films), against a bar of 10% and 69% for predicting no change", "least_change_taken_as_resolved": "17%"}}}, "atoms_in_the_cell": {"Bi": 20, "Hf": 9, "O": 61, "Pb": 5, "Ti": 4}, "density_g_per_cm3": 8.01, "youngs_modulus_gpa": 48.751, "mean_coordination": 5.211, "mean_bond_length_angstrom": 2.208, "formation_energy_ev_per_atom": -2.173, "bulk_modulus_gpa": 44.689, "shear_modulus_gpa": 18.492, "hse06_gap_between_levels_at_gamma_ev": 3.32, "failures": ["It gave no response to a field. The electrons didn't reach self-consistency."], "structure_from_the_learned_potential": {"cubic_cell_side_angstrom": 11.924, "positions_angstrom": {"Bi": [[4.37, 5.998, 1.532], [6.085, 5.596, 4.428], [10.971, 5.462, 0.719], [11.646, 4.238, 6.313], [10.369, 9.559, 10.154], [7.26, 3.622, 0.47], [1.18, 1.285, 8.574], [10.535, 2.617, 3.048], [4.561, 2.483, 2.264], [0.773, 11.861, 4.036], [9.86, 9.989, 4.564], [7.797, 2.767, 5.239], [1.626, 8.319, 2.996], [9.795, 6.044, 3.937], [2.056, 11.326, 0.253], [8.267, 6.734, 10.758], [8.26, 0.305, 1.883], [9.672, 0.591, 8.143], [4.498, 8.452, 5.62], [3.004, 5.65, 6.578]], "Hf": [[1.66, 5.378, 9.469], [1.443, 4.821, 3.235], [1.603, 9.283, 8.496], [10.489, 1.054, 11.343], [6.819, 4.241, 8.596], [1.409, 2.606, 0.037], [10.252, 3.765, 9.434], [3.729, 11.537, 6.797], [4.896, 6.966, 10.046]], "O": [[6.137, 6.562, 11.597], [9.223, 1.843, 9.764], [5.979, 2.778, 7.57], [11.611, 2.744, 10.709], [3.286, 8.444, 9.798], [0.015, 10.033, 4.714], [9.707, 3.656, 4.867], [3.701, 8.819, 3.567], [9.792, 4.455, 2.252], [11.516, 5.294, 8.877], [8.891, 10.648, 8.948], [10.969, 2.668, 7.696], [9.247, 6.867, 0.765], [6.48, 7.779, 5.423], [2.333, 6.48, 2.239], [9.552, 4.624, 11.11], [6.649, 3.546, 10.38], [4.175, 10.908, 10.868], [11.281, 0.131, 9.443], [6.538, 1.702, 1.029], [1.893, 11.005, 2.53], [0.499, 3.395, 4.425], [5.034, 10.421, 5.53], [4.03, 3.989, 5.711], [1.711, 4.323, 7.59], [8.719, 4.466, 8.346], [8.542, 1.619, 3.567], [5.05, 11.482, 8.418], [8.385, 8.879, 11.123], [2.555, 11.478, 5.09], [2.187, 1.131, 10.413], [0.656, 3.683, 1.575], [3.326, 4.221, 2.714], [3.541, 9.539, 7.58], [9.977, 7.536, 9.359], [3.023, 1.632, 0.918], [2.093, 4.035, 10.814], [3.34, 1.553, 7.674], [11.561, 9.124, 8.113], [0.927, 6.799, 10.828], [6.217, 6.133, 8.661], [9.454, 1.842, 0.99], [5.127, 4.013, 0.883], [1.856, 8.903, 0.962], [4.793, 1.073, 5.55], [5.85, 8.768, 9.547], [3.538, 6.811, 11.677], [1.232, 9.637, 10.427], [1.836, 11.274, 7.885], [3.579, 5.761, 9.07], [1.326, 7.219, 8.061], [10.478, 6.769, 6.563], [7.285, 5.072, 6.074], [7.664, 6.232, 3.146], [10.034, 11.294, 2.979], [1.638, 5.833, 4.998], [6.517, 3.584, 3.797], [9.658, 8.277, 3.376], [0.29, 0.755, 0.437], [11.734, 6.144, 2.871], [9.343, 11.381, 11.688]], "Pb": [[7.372, 10.741, 10.629], [7.867, 7.101, 7.12], [4.521, 1.211, 10.156], [4.173, 11.08, 3.486], [7.89, 8.16, 1.963]], "Ti": [[4.521, 9.958, 9.348], [11.277, 7.176, 8.073], [4.496, 2.473, 6.572], [2.086, 8.045, 11.304]]}}, "structure_relaxed_by_dft": {"cubic_cell_side_angstrom": 11.831, "positions_angstrom": {"Bi": [[4.606, 6.239, 1.409], [6.037, 5.605, 4.389], [10.946, 5.351, 0.623], [11.44, 4.247, 6.255], [10.252, 9.547, 10.198], [7.183, 3.621, 0.375], [1.184, 1.392, 8.517], [10.335, 2.465, 3.063], [4.634, 2.316, 2.403], [1.017, 11.7, 3.936], [9.899, 9.835, 4.458], [7.596, 2.636, 5.236], [1.518, 7.665, 3.206], [9.727, 5.914, 3.803], [2.057, 11.195, 0.17], [8.202, 6.684, 10.615], [8.133, 0.204, 1.77], [9.59, 0.555, 8.069], [4.954, 8.456, 5.934], [2.828, 5.951, 6.469]], "Hf": [[1.604, 5.323, 9.332], [1.537, 4.404, 3.259], [1.567, 9.322, 8.473], [10.41, 1.106, 11.266], [6.646, 4.337, 8.351], [1.458, 2.549, 11.824], [10.085, 3.742, 9.33], [3.757, 11.578, 6.745], [4.789, 7.019, 9.873]], "O": [[6.031, 6.596, 11.455], [9.088, 1.846, 9.68], [5.792, 2.782, 7.47], [11.47, 2.819, 10.66], [3.206, 8.487, 9.792], [0.16, 9.801, 4.343], [9.48, 3.576, 4.807], [3.885, 8.447, 4.06], [9.792, 4.365, 2.2], [11.375, 5.266, 8.775], [8.781, 10.537, 8.887], [10.831, 2.625, 7.627], [9.292, 6.832, 0.676], [6.857, 7.806, 5.141], [2.66, 5.968, 2.42], [9.308, 4.537, 11.012], [6.427, 3.757, 10.213], [4.124, 10.885, 10.971], [11.169, 0.143, 9.433], [6.383, 1.659, 0.586], [2.254, 11.063, 2.424], [0.336, 3.242, 4.472], [5.239, 10.493, 5.682], [4.197, 4.43, 5.825], [1.648, 4.417, 7.392], [8.584, 4.501, 8.254], [8.311, 1.523, 3.511], [4.945, 11.552, 8.454], [8.254, 8.831, 11.102], [2.695, 11.163, 5.045], [2.132, 1.042, 10.367], [0.745, 3.6, 1.556], [3.068, 3.24, 3.43], [3.484, 9.599, 7.602], [9.884, 7.497, 9.315], [3.178, 1.704, 0.761], [2.124, 3.875, 10.517], [3.141, 1.683, 7.379], [11.425, 9.157, 8.079], [0.848, 6.668, 10.748], [6.097, 6.235, 8.512], [9.275, 1.859, 0.969], [5.027, 4.135, 1.21], [1.802, 8.495, 1.129], [4.749, 1.267, 5.397], [5.764, 8.826, 9.433], [3.456, 6.682, 11.516], [1.121, 9.553, 10.433], [1.759, 11.289, 7.802], [3.478, 5.843, 8.84], [1.281, 7.257, 8.001], [10.385, 6.876, 6.476], [7.191, 5.019, 6.073], [7.672, 6.06, 2.992], [9.846, 11.136, 2.833], [1.398, 5.788, 4.846], [6.323, 3.521, 3.821], [9.695, 8.145, 3.257], [0.276, 0.828, 0.492], [11.756, 6.13, 2.654], [9.28, 11.3, 11.621]], "Pb": [[7.23, 10.684, 10.519], [7.991, 7.096, 7.023], [4.627, 1.448, 10.54], [4.341, 10.592, 3.468], [7.901, 8.102, 1.904]], "Ti": [[4.431, 10.042, 9.345], [11.17, 7.229, 8.019], [4.33, 2.668, 6.395], [1.988, 7.931, 11.29]]}}, "run_times": ["melt and quench on the learned potential PET-MAD-S 1.6 (with VASP's single points, to correct its pressure), 6 runs (96 to 99 atoms): 6,926 to 16,903 s each on 4 vCPUs (AMD EPYC).", "r²SCAN+rVV10 relaxation in VASP, 6 runs (96 to 99 atoms): 633 to 4,868 s each on 16 vCPUs (AMD EPYC, Intel Xeon).", "r²SCAN response to a field in VASP, with no result, 2 runs: 12,154 to 19,365 s each on 16 vCPUs (AMD EPYC).", "r²SCAN+rVV10 elastic constants in VASP, 6 runs (96 to 99 atoms): 931 to 2,080 s each on 16 vCPUs (AMD EPYC, Intel Xeon).", "HSE06 levels in VASP, 4 runs (96 to 99 atoms): 199 to 614 s each on 16 vCPUs (AMD EPYC, Intel Xeon).", "r²SCAN optical spectrum in VASP, 4 runs (96 to 99 atoms): 620 to 1,226 s each on 16 vCPUs (AMD EPYC, Intel Xeon).", "r²SCAN response to a field in VASP, 2 runs (96 to 98 atoms): 974 to 4,680 s each on 16 vCPUs (AMD EPYC, Intel Xeon).", "r²SCAN response to a field in VASP (again, by damped steps, as the Born charges had missed their sum rule) (98 atoms): 1,230 s on 16 vCPUs (Intel Xeon).", "r²SCAN+rVV10 force constants in VASP (98 atoms): 874 s on 16 vCPUs (Intel Xeon).", "r²SCAN response to a field in VASP (again, by damped steps, as the Born charges had missed their sum rule), with no result: 4,794 s on 16 vCPUs (AMD EPYC)."]}